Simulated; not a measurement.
{"material": "amorphous SiO₂/largely crystalline HfO₂ with an oxide layer of Y", "family": "dipole layers between amorphous silica and largely crystalline hafnia", "design": {"dopant": "Y", "codopant": null, "share": 50}, "added_cations_1e14_per_cm2": {"Y": 7.26}, "method": "Learned potentials made this structure. NEP89 quenched the two films, and PET-MAD relaxed them, and then, with every mass set to 25 u, melted the middle of the stack at 5000 K, held it at 3200 K for 4.5 ps, cooled it to 1400 K in 9 ps and then to 100 K, and relaxed it. r²SCAN at 500 eV (PAW, Γ point, dipole correction) then relaxed it for up to 12 steps, towards 0.12 eV/Å. Atoms tagged 0 stayed where the potentials put them, and those tagged 2 moved as one body. The undoped stacks' and crystalline oxides' values were calculated beforehand in the DFT code, with the same PAW files. A threshold shift is the vacuum step of a blank, which is the same stack with a layer of HfO₂, less this stack's.", "check_against_measurements": "This method missed its check: for six elements, differences between mean shifts were 0.32 V off, where 0.25 was allowed and predicting no change gives 0.44. That supports a large change's direction, and not its size. The other quantities are unchecked. Measured with Y alone, in other stacks: −0.14 V for 0.1 nm of its oxide, and −0.22 V for 0.7 nm (Zheng et al., IEEE Transactions on Electron Devices, 2022).", "limits": "There is no silicon channel, gate metal or fixed charge, and the layer was put at the interface by hand. The potentials have no explicit long-range electrostatics. PET-MAD's energies favour large dipoles more than r²SCAN's do, so it probably exaggerates differences between layers. The slab's free faces can set its gap. The melt's height is fixed by an assumed volume for each oxide, which the added thickness mostly repeats.", "note": "This is one small glass. Its step scatters from glass to glass by 0.6 to 1.2 V, depending on the layer, so only the mean of many is a prediction. A state's shares are as the DFT code divides it among the atoms, and another division would give other shares.", "zero_of_the_shifts": "The blank only adds HfO₂ to HfO₂, which should shift nothing, yet its vacuum step lies 0.26 ± 0.05 V from that of the stack with no layer, for an unknown cause. So the zero of these shifts is unsure by about that much, and those from the blank were mostly more negative than the measured ones.", "threshold_shift_of_all_cells_V": {"mean": -0.468, "standard_error": 0.07, "cells": 128, "mean_from_the_stack_with_no_layer": -0.203}, "r2SCAN": {"vacuum_step_hafnia_less_silica_eV": -0.503, "slab_gap_eV": 4.056, "highest_filled_state_shares": {"Si": 0.0, "O": 0.95, "Hf": 0.05, "Y": 0.0}, "lowest_empty_state_shares": {"Si": 0.02, "O": 0.52, "Hf": 0.37, "Y": 0.09}, "threshold_shift_V": -0.89, "largest_force_left_eV_per_angstrom": 0.062, "dopants": {"Y": {"effective_coordination_number": 4.71, "oxygen_bond_angstrom": 2.231, "share_of_its_oxygens_on_Si": 0.5, "share_of_its_oxygens_on_Hf": 0.53}}, "Si_O_Si_bridges": 43, "oxygens_on_one_Si": 11, "O_O_bonds": 0}, "structure_from_the_learned_potentials": {"cell_angstrom": [10.5, 10.5, 29.0], "elements": "Si O O O O O O O O O Si Si O Si O O O O O Si O O Si Si Si O O Si O O O O O Si Si Si Si O O O Si O Si O O Si O Si O O O O O O O Si Si O O Si O Si Si O O Si O O O O O Si Hf Hf O Hf Hf O O O Hf O Hf O O O O O O O O O O O Hf Hf O O O O O O O O O O O Hf O O O Hf O Hf Hf O Hf O O Hf O Hf Hf O O Hf O O Hf O O Hf Hf O Hf O O O Hf O Hf O O Hf O Y Y Y Y Y O O O O O O O O Y Y O O Y O", "tags": "01001000000011111010000110011010001111010101011010101011001001100001111011121212221222222221112211222112122112121211121212221112211121211112122111111111111111111111", "positions_angstrom": [[1.001, 0.464, 6.181], [0.737, 9.042, 9.757], [0.733, 9.462, 5.554], [10.414, 1.648, 5.84], [2.176, 10.448, 11.59], [9.079, 9.995, 8.518], [3.467, 5.588, 7.393], [7.79, 6.24, 5.193], [2.524, 7.428, 5.568], [0.857, 7.606, 7.506], [3.625, 1.691, 6.645], [9.263, 5.832, 5.776], [6.582, 4.558, 11.5], [3.487, 9.486, 11.428], [5.957, 2.117, 12.615], [6.385, 0.963, 14.956], [6.044, 7.687, 12.208], [1.061, 4.887, 7.743], [9.27, 4.733, 12.211], [0.24, 6.236, 8.136], [2.949, 3.075, 7.131], [9.174, 3.035, 7.872], [0.988, 7.881, 5.903], [5.739, 2.321, 14.247], [2.802, 3.808, 11.144], [4.939, 6.402, 5.245], [7.831, 2.153, 5.815], [1.064, 1.082, 11.502], [0.577, 6.49, 9.738], [4.55, 7.909, 7.325], [4.986, 1.96, 10.1], [6.599, 3.22, 7.872], [0.977, 0.293, 7.787], [2.572, 4.368, 8.006], [7.767, 4.504, 15.299], [0.088, 10.308, 9.04], [8.106, 5.03, 11.123], [7.486, 9.092, 10.386], [10.41, 6.859, 5.183], [2.802, 7.952, 11.004], [3.802, 6.824, 6.36], [7.382, 2.617, 10.234], [9.294, 2.764, 6.249], [8.402, 4.774, 9.547], [5.089, 1.95, 5.977], [6.872, 7.69, 10.864], [2.778, 4.147, 9.569], [7.906, 3.385, 8.85], [0.194, 1.261, 12.865], [3.947, 0.714, 7.878], [8.0, 6.005, 14.699], [9.305, 6.053, 7.4], [0.119, 0.968, 10.193], [6.349, 5.993, 7.355], [1.811, 2.548, 11.459], [5.906, 2.933, 11.16], [7.565, 9.588, 8.849], [6.233, 4.165, 5.418], [0.419, 7.766, 12.085], [6.339, 5.727, 5.748], [6.504, 0.295, 8.623], [4.968, 0.63, 9.177], [1.116, 7.765, 10.663], [2.498, 0.951, 5.733], [7.126, 8.416, 7.83], [6.422, 2.822, 6.286], [9.533, 4.225, 5.523], [8.132, 6.693, 11.169], [5.838, 7.114, 9.693], [4.377, 3.825, 11.531], [4.38, 9.916, 10.116], [5.906, 7.376, 8.06], [1.546, 3.199, 19.68], [8.471, 2.652, 19.654], [4.412, 6.307, 13.944], [8.754, 6.998, 23.388], [6.016, 3.972, 18.261], [1.75, 8.252, 21.804], [3.832, 7.765, 18.886], [1.753, 0.277, 21.998], [3.503, 9.664, 22.287], [5.253, 8.252, 21.806], [0.233, 0.657, 17.646], [0.006, 5.848, 23.812], [3.503, 3.041, 23.759], [8.753, 5.525, 22.002], [0.003, 8.288, 23.76], [5.251, 3.001, 21.802], [6.999, 3.04, 23.758], [7.002, 8.29, 23.763], [3.504, 0.601, 23.812], [10.136, 5.721, 16.837], [3.068, 4.493, 20.073], [1.846, 1.398, 18.847], [3.503, 4.413, 22.287], [0.003, 9.663, 22.29], [9.324, 0.417, 16.08], [7.329, 7.44, 18.835], [0.004, 3.04, 23.757], [7.002, 0.601, 23.817], [1.753, 3.003, 21.802], [6.766, 9.399, 20.223], [1.883, 4.015, 17.805], [3.504, 5.85, 23.815], [7.073, 9.0, 15.997], [8.752, 8.252, 21.806], [5.255, 0.276, 21.998], [2.017, 8.793, 19.505], [4.683, 2.389, 18.777], [5.252, 5.527, 21.999], [1.489, 6.946, 18.9], [7.002, 9.663, 22.292], [4.316, 4.384, 17.094], [1.754, 6.997, 23.386], [5.368, 0.738, 19.735], [2.196, 4.927, 12.135], [5.585, 7.638, 19.773], [8.752, 0.276, 22.003], [5.252, 5.745, 19.093], [5.254, 1.748, 23.386], [1.357, 4.175, 14.916], [8.753, 1.748, 23.387], [5.252, 6.998, 23.388], [7.001, 5.851, 23.812], [3.652, 9.913, 20.205], [0.784, 7.402, 16.891], [0.12, 9.46, 20.149], [0.004, 0.6, 23.813], [1.754, 1.75, 23.386], [10.012, 2.576, 18.14], [8.745, 0.183, 18.548], [3.235, 5.764, 18.432], [7.002, 4.414, 22.287], [10.325, 3.943, 20.222], [0.004, 4.413, 22.287], [5.74, 10.476, 17.965], [7.062, 1.471, 20.348], [8.347, 9.057, 13.379], [7.329, 0.432, 16.853], [1.756, 5.528, 21.996], [8.722, 8.915, 19.519], [3.499, 8.291, 23.758], [8.752, 3.002, 21.804], [0.188, 3.809, 16.567], [1.201, 1.75, 16.261], [3.263, 2.252, 17.048], [9.3, 7.077, 13.27], [9.992, 10.066, 14.286], [4.369, 6.202, 11.967], [3.434, 4.964, 15.13], [10.479, 8.054, 15.088], [9.169, 3.643, 15.143], [7.243, 4.178, 19.906], [7.25, 4.91, 16.821], [4.291, 9.503, 12.792], [6.589, 3.668, 14.596], [9.582, 8.156, 17.878], [2.551, 6.45, 16.546], [6.22, 9.251, 13.924], [0.36, 3.584, 13.158], [4.255, 2.604, 14.89], [1.451, 9.401, 17.64], [8.028, 7.105, 16.778], [7.284, 2.391, 17.774]]}, "structure_after_r2SCAN": {"cell_angstrom": [10.5, 10.5, 29.0], "elements": "Si O O O O O O O O O Si Si O Si O O O O O Si O O Si Si Si O O Si O O O O O Si Si Si Si O O O Si O Si O O Si O Si O O O O O O O Si Si O O Si O Si Si O O Si O O O O O Si Hf Hf O Hf Hf O O O Hf O Hf O O O O O O O O O O O Hf Hf O O O O O O O O O O O Hf O O O Hf O Hf Hf O Hf O O Hf O Hf Hf O O Hf O O Hf O O Hf Hf O Hf O O O Hf O Hf O O Hf O Y Y Y Y Y O O O O O O O O Y Y O O Y O", "tags": "01001000000011111010000110011010001111010101011010101011001001100001111011121212221222222221112211222112122112121211121212221112211121211112122111111111111111111111", "positions_angstrom": [[1.001, 0.464, 6.181], [0.718, 9.035, 9.718], [0.733, 9.462, 5.554], [10.414, 1.648, 5.84], [2.197, 10.47, 11.444], [9.079, 9.995, 8.518], [3.467, 5.588, 7.393], [7.79, 6.24, 5.193], [2.524, 7.428, 5.568], [0.857, 7.606, 7.506], [3.625, 1.691, 6.645], [9.263, 5.832, 5.776], [6.506, 4.545, 11.402], [3.467, 9.458, 11.361], [5.917, 1.969, 12.451], [6.25, 0.825, 14.778], [5.98, 7.651, 12.148], [1.061, 4.887, 7.743], [9.204, 4.706, 12.105], [0.24, 6.236, 8.136], [2.949, 3.075, 7.131], [9.174, 3.035, 7.872], [0.988, 7.881, 5.903], [5.586, 2.156, 14.058], [2.766, 3.796, 11.15], [4.939, 6.402, 5.245], [7.831, 2.153, 5.815], [1.057, 1.063, 11.419], [0.547, 6.488, 9.737], [4.55, 7.909, 7.325], [4.973, 2.009, 9.975], [6.599, 3.22, 7.872], [0.977, 0.293, 7.787], [2.572, 4.368, 8.006], [7.587, 4.353, 15.06], [0.078, 10.304, 9.02], [8.032, 5.026, 11.05], [7.463, 9.093, 10.38], [10.41, 6.859, 5.183], [2.772, 7.94, 10.928], [3.802, 6.824, 6.36], [7.402, 2.61, 10.222], [9.294, 2.764, 6.249], [8.353, 4.802, 9.481], [5.089, 1.95, 5.977], [6.838, 7.692, 10.836], [2.772, 4.184, 9.578], [7.906, 3.385, 8.85], [0.154, 1.154, 12.756], [3.947, 0.714, 7.878], [7.831, 5.851, 14.467], [9.305, 6.053, 7.4], [0.094, 0.988, 10.129], [6.349, 5.993, 7.355], [1.742, 2.554, 11.405], [5.87, 2.906, 11.091], [7.565, 9.588, 8.849], [6.233, 4.165, 5.418], [0.381, 7.832, 12.056], [6.339, 5.727, 5.748], [6.504, 0.295, 8.623], [4.972, 0.622, 9.154], [1.088, 7.774, 10.644], [2.498, 0.951, 5.733], [7.126, 8.416, 7.83], [6.422, 2.822, 6.286], [9.533, 4.225, 5.523], [8.08, 6.681, 11.102], [5.805, 7.108, 9.673], [4.335, 3.751, 11.54], [4.421, 9.902, 10.099], [5.906, 7.376, 8.06], [1.313, 2.977, 19.406], [8.234, 2.437, 19.387], [4.379, 6.239, 13.848], [8.504, 6.774, 23.089], [5.792, 3.773, 17.98], [1.501, 8.028, 21.505], [3.592, 7.552, 18.595], [1.504, 0.054, 21.7], [3.253, 9.44, 21.988], [5.003, 8.028, 21.507], [0.024, 0.424, 17.42], [-0.244, 5.624, 23.513], [3.253, 2.817, 23.46], [8.504, 5.302, 21.703], [-0.247, 8.064, 23.462], [5.002, 2.778, 21.503], [6.749, 2.816, 23.459], [6.753, 8.067, 23.464], [3.255, 0.377, 23.513], [9.919, 5.516, 16.592], [2.845, 4.269, 19.787], [1.638, 1.181, 18.577], [3.254, 4.189, 21.988], [-0.247, 9.439, 21.991], [9.125, 0.2, 15.852], [7.104, 7.217, 18.594], [-0.246, 2.816, 23.458], [6.752, 0.377, 23.518], [1.504, 2.779, 21.504], [6.514, 9.202, 19.926], [1.665, 3.806, 17.543], [3.254, 5.626, 23.516], [6.893, 8.815, 15.845], [8.502, 8.028, 21.507], [5.005, 0.053, 21.699], [1.788, 8.563, 19.257], [4.466, 2.194, 18.463], [5.002, 5.303, 21.7], [1.277, 6.711, 18.653], [6.753, 9.439, 21.993], [4.1, 4.185, 16.788], [1.505, 6.774, 23.087], [5.115, 0.546, 19.46], [2.2, 4.912, 12.164], [5.338, 7.443, 19.484], [8.502, 0.052, 21.704], [5.022, 5.548, 18.79], [5.004, 1.524, 23.087], [1.2, 3.941, 14.767], [8.503, 1.525, 23.088], [5.003, 6.774, 23.089], [6.752, 5.628, 23.513], [3.418, 9.695, 19.909], [0.59, 7.189, 16.678], [-0.116, 9.262, 19.859], [-0.246, 0.377, 23.514], [1.504, 1.526, 23.087], [9.813, 2.348, 17.893], [8.526, -0.006, 18.321], [3.019, 5.54, 18.15], [6.752, 4.19, 21.988], [10.09, 3.742, 19.926], [-0.246, 4.19, 21.988], [5.504, 10.306, 17.687], [6.812, 1.265, 20.061], [8.279, 8.936, 13.26], [7.153, 0.267, 16.665], [1.506, 5.304, 21.697], [8.483, 8.697, 19.269], [3.249, 8.068, 23.459], [8.502, 2.778, 21.505], [-0.034, 3.61, 16.369], [0.972, 1.49, 15.998], [3.038, 2.062, 16.736], [9.246, 6.974, 13.18], [9.961, 9.927, 14.105], [4.339, 6.166, 11.886], [3.265, 4.813, 14.832], [10.354, 7.883, 14.898], [8.98, 3.474, 14.88], [6.996, 3.958, 19.633], [7.083, 4.72, 16.589], [4.193, 9.443, 12.758], [6.374, 3.542, 14.392], [9.366, 7.954, 17.642], [2.337, 6.233, 16.266], [6.137, 9.148, 13.832], [0.151, 3.417, 13.065], [4.075, 2.391, 14.621], [1.231, 9.164, 17.392], [7.814, 6.916, 16.556], [7.091, 2.212, 17.494]]}, "run_times": ["melt and quench of 2 cells with the learned potential PET-MAD, 64 runs (164 atoms): 2,638 to 8,267 s each on 4 vCPUs (AMD EPYC, Intel Xeon).", "r²SCAN relaxation, 128 runs (164 atoms): 107 to 719 s each on 16 vCPUs (AMD EPYC, Intel Xeon).", "HSE06 single point, 4 runs (164 atoms): 399 to 619 s each on 16 vCPUs (AMD EPYC, Intel Xeon)."]}